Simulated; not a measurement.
{"formula": "Cs2(O2)(OH)", "space_group": "Fmmm", "property": "relaxed structure and formation energy", "method": {"name": "r²SCAN", "program": "dft", "known_error": "On oxides and halides in our tests, it missed measured formation enthalpies by 0.07 eV per atom and volumes by 1% on average. Its competing phases and elements may have used any of our builds. Put on one zero, their energies agreed within 0.13 meV per atom in nine of ten, but about one magnetic run in fifty ended in another state."}, "notes": ["A learned potential took the relaxation's first steps, and DFT finished it. No distortion of lower symmetry was looked for, except any that an order of spins or orbitals brings, so the crystal may be unstable against one.", "The hull is built from a list of measured and predicted phases of these elements, in the same method. Most of those were relaxed by a learned potential and then loosely by DFT, which in a few left the potential's cell as it was.", "A label such as Cs1 counts that element's sites, in the structure's order.", "The formation energy is relative to bcc Cs, O₂ molecules and H₂ molecules.", "Our list of phases has no other structure of this formula, so none was compared.", "Where the moments lie on non-metals, the gap in r²SCAN can be far narrower than a hybrid functional's.", "r²SCAN can choose the wrong magnetic order, or give one to a crystal that really has none."], "caution": "Some of these results are doubtful; see the notes after them.", "structure": {"cell": {"a": 8.181, "b": 9.555, "c": 12.617}, "sites": [["Cs", "8f", 0.25, 0.25, 0.25], ["Cs", "8g", 0.2168, 0, 0], ["O", "8i", 0, 0, 0.1969], ["O", "16m", 0, 0.2006, 0.447], ["H", "8i", 0, 0, 0.2733]], "relaxed_in": "r²SCAN", "before_relaxation": {"source": "a calculated one from the Alexandria database", "space_group": "Fmmm", "cell": {"a": 8.699, "b": 9.042, "c": 13.172}, "sites": [["Cs", "8f", 0.25, 0.25, 0.25], ["Cs", "8g", 0.2014, 0, 0], ["O", "8i", 0, 0, 0.1936], ["O", "16m", 0, 0.1312, 0.4486], ["H", "8i", 0, 0, 0.2677]]}}, "values": {"formation_energy_eV_per_atom": -1.148, "energy_above_hull_meV_per_atom": 33, "cohesive_energy_eV_per_atom": 3.18, "band_gap_eV": 0.67, "gap_is_direct": false, "least_direct_gap_eV": 0.88, "density_g_per_cm3": 4.24, "volume_Å3_per_atom": 20.55, "magnetic_order": "antiferromagnetic", "kind_of_order_is_decided_in_this_method": true, "net_moment_μB_per_formula_unit": 0.0, "dimensions_of_bonding": 3, "is_polar": false, "nearest_neighbours_Å": {"O–H": 0.96, "O–O": 1.34, "Cs–O": 3.05}, "neighbours": {"Cs1": "8 O (4 at 3.22 and 4 at 3.25 Å)", "Cs2": "10 O (2 at 3.05, 4 at 3.08 and 4 at 3.43 Å)", "O1": "1 H at 0.96 Å and 6 Cs (2 at 3.05 and 4 at 3.22 Å)", "O2": "1 O at 1.34 Å and 6 Cs (2 at 3.08, 2 at 3.25 and 2 at 3.43 Å)", "H": "1 O at 0.96 Å, facing 2 O at 2.91 Å (O–H···O 139°, beyond van der Waals contact)"}, "shortest_distances_of_other_pairs_Å": {"Cs–Cs": 3.55}, "lowest_mixture_of_other_formulas": [{"formula": "CsOH", "space_group": "Cmc2_1", "share_of_atoms": 0.5, "formation_energy_eV_per_atom": -1.405, "structure_is_from": "the Materials Project"}, {"formula": "CsO2", "space_group": "C2/c", "share_of_atoms": 0.5, "formation_energy_eV_per_atom": -0.957, "structure_is_from": "our own calculations"}], "energy_above_that_mixture_meV_per_atom": 33}, "notes_on_the_results": {"notes": ["The crystal's relaxation moved far from the starting structure.", "The band gap is indirect, from the zone-boundary point k = (1, 0, 0) to Γ. The least direct gap lies at a point near k = (0, 0.42, 1). Here k is in the reciprocal axes of the conventional cell."]}, "run_times": {"relaxation_and_ground_state": ["The learned potential PET-MAD, first guess at the structure, which DFT may not use (12 atoms): 13 s on 4 vCPUs (AMD EPYC).", "r²SCAN single point, 10 runs: from 4 s (12 atoms, 4×4×4 k-mesh, light settings) to 10 s (24 atoms, 32 k-points, spin-polarised, light settings) on 4 vCPUs (AMD EPYC), summing to 81 s.", "r²SCAN single point, 2 runs (12 atoms, 189 k-points, spin-polarised): 5 to 7 s each on 16 vCPUs (AMD EPYC).", "r²SCAN relaxation, 2 runs (12 atoms, spin-polarised): 5 s (72 k-points, 2 steps) and 8 s (75 k-points, 10 steps) on 16 vCPUs (AMD EPYC).", "r²SCAN single point with band energies, 2 runs (12 atoms, 189 k-points, spin-polarised): 9 s (bands at 27 k-points) and 21 s (bands at 116 k-points) on 16 vCPUs.", "Together these used 21 vCPU-minutes."]}}